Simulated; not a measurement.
{"formula": "TlAgScBr6", "space_group": "C2", "property": "band gap", "method": {"name": "HSE06, without phonons or spin–orbit coupling, but for the values that name the coupling", "program": "dft", "known_error": "We have no test on such magnets, and in our tests on 44 magnetic insulators of 3d metals HSE06 missed the measured gap by 0.7 eV on average."}, "notes": ["Whether the gap is direct is judged in the zone of the magnetic cell, which is twice as large as the crystal's primitive cell and folds its bands.", "That is with the moments along c, and is only an estimate, since a magnet's band edges may be other states in the two methods.", "The remaining notes are on the crystal's structure and ground state.", "r²SCAN+rVV10 can choose the wrong magnetic order, or give one to a crystal that really has none."], "structure": {"cell": {"a": 7.268, "b": 11.645, "c": 6.813, "beta": 94.7}, "sites": [["Tl", "2a", 0, 0, 0], ["Ag", "2b", 0, 0.3236, 0.5], ["Sc", "2b", 0, 0.6678, 0.5], ["Br", "4c", 0.1245, 0.4907, 0.7321], ["Br", "4c", 0.1741, 0.8041, 0.7495], ["Br", "4c", 0.2001, 0.1684, 0.7035]], "relaxed_in": "r²SCAN+rVV10", "starting_structure": "a calculated one from the Alexandria database"}, "values": {"band_gap_eV": 0.71, "gap_type": "indirect", "least_direct_gap_eV": 0.79, "band_gap_with_spin_orbit_eV": 0.67, "sizes_of_the_largest_moments_within_atomic_spheres_μB": {"Ag": 0.29, "Br": 0.14}}, "ground_state": {"method": "r²SCAN+rVV10", "program": "dft", "energy_above_hull_meV_per_atom": 63, "band_gap_eV": 0.22, "band_gap_with_spin_orbit_eV": 0.18, "magnetic_order": "antiferromagnetic"}, "notes_on_the_results": {"notes": ["The gap with spin–orbit coupling is HSE06's, less the 0.04 eV that the coupling takes from the gap in r²SCAN+rVV10 on this structure.", "The coupling changes the ground state's gap by at most a third, and on average narrows its direct gaps by under a third of the least one, so the bands are taken not to be inverted by it."]}, "run_times": {"this_property": ["HSE06 single point with band energies, 2 runs (18 atoms, 18 k-points, spin-polarised): 65 s (bands at 11 k-points) and 68 s (bands at 5 k-points) on 32 vCPUs (Intel Xeon).", "PBEsol+U single point (18 atoms, 9 k-points, spin-polarised): 15 s on 4 vCPUs (Intel Xeon).", "HSE06 single point (18 atoms, 18 k-points, spin-polarised): 30 s on 32 vCPUs (Intel Xeon).", "Together these used 88 vCPU-minutes."]}}